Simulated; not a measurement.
{"material": "amorphous SiO₂/largely crystalline HfO₂ with an oxide layer of 75% V and 25% Be", "family": "dipole layers between amorphous silica and largely crystalline hafnia", "design": {"dopant": "Be", "codopant": "V", "share": 75}, "added_cations_1e14_per_cm2": {"Be": 1.81, "V": 5.44}, "method": "Learned potentials made this structure. NEP89 quenched the two films, and PET-MAD relaxed them, and then, with every mass set to 25 u, melted the middle of the stack at 5000 K, held it at 3200 K for 4.5 ps, cooled it to 1400 K in 9 ps and then to 100 K, and relaxed it. r²SCAN at 500 eV (PAW, Γ point, dipole correction) then relaxed it for up to 12 steps, towards 0.12 eV/Å. Atoms tagged 0 stayed where the potentials put them, and those tagged 2 moved as one body. The undoped stacks' and crystalline oxides' values were calculated beforehand in the DFT code, with the same PAW files. A threshold shift is the vacuum step of a blank, which is the same stack with a layer of HfO₂, less this stack's.", "check_against_measurements": "This method missed its check: for six elements, differences between mean shifts were 0.32 V off, where 0.25 was allowed and predicting no change gives 0.44. That supports a large change's direction, and not its size. The other quantities are unchecked. No measured shift was compared for Be. No measured shift was compared for V.", "limits": "There is no silicon channel, gate metal or fixed charge, and the layer was put at the interface by hand. The potentials have no explicit long-range electrostatics. PET-MAD's energies favour large dipoles more than r²SCAN's do, so it probably exaggerates differences between layers. The slab's free faces can set its gap. The melt's height is fixed by an assumed volume for each oxide, which the added thickness mostly repeats.", "note": "This is one small glass. Its step scatters from glass to glass by 0.6 to 1.2 V, depending on the layer, so only the mean of many is a prediction. A state's shares are as the DFT code divides it among the atoms, and another division would give other shares.", "zero_of_the_shifts": "The blank only adds HfO₂ to HfO₂, which should shift nothing, yet its vacuum step lies 0.26 ± 0.05 V from that of the stack with no layer, for an unknown cause. So the zero of these shifts is unsure by about that much, and those from the blank were mostly more negative than the measured ones.", "threshold_shift_of_all_cells_V": {"mean": 0.0, "standard_error": 0.072, "cells": 127, "mean_from_the_stack_with_no_layer": 0.265}, "r2SCAN": {"vacuum_step_hafnia_less_silica_eV": -2.066, "slab_gap_eV": 1.984, "highest_filled_state_shares": {"O": 0.94, "Si": 0.03, "Hf": 0.0, "V": 0.01, "Be": 0.01}, "lowest_empty_state_shares": {"O": 0.25, "Si": 0.0, "Hf": 0.03, "V": 0.71, "Be": 0.0}, "threshold_shift_V": 1.115, "largest_force_left_eV_per_angstrom": 0.113, "dopants": {"Be": {"effective_coordination_number": 2.84, "oxygen_bond_angstrom": 1.539, "share_of_its_oxygens_on_Si": 0.33, "share_of_its_oxygens_on_Hf": 0.17}, "V": {"effective_coordination_number": 3.83, "oxygen_bond_angstrom": 1.707, "share_of_its_oxygens_on_Si": 0.09, "share_of_its_oxygens_on_Hf": 0.64}}, "Si_O_Si_bridges": 46, "oxygens_on_one_Si": 4, "O_O_bonds": 0}, "structure_from_the_learned_potentials": {"cell_angstrom": [10.5, 10.5, 29.0], "elements": "O O O O Si O O Si O O O Si O O Si O O Si O O O O O O O O O O Si O Si O Si O O Si O Si O O O O Si O Si O O Si O O Si Si Si O O Si O O O O O Si Si O Si Si O Si Si Si O O O O O O O O O O Hf Hf Hf Hf Hf O Hf O O Hf Hf O O O O O O O O Hf O O O Hf Hf O Hf O O Hf Hf O Hf O O Hf O O O O O O Hf O O Hf Hf Hf O O Hf Hf Hf O Hf O O O O O O O O O O O O O V V O O O V O O O O O Be O Be O V O V O V O", "tags": "0100001010110000100011001011011001110111011010101010100011111110001101102121212122212111221212222211221212211112222121111221121121112222111112211111111111111111111111111", "positions_angstrom": [[1.927, 1.31, 7.443], [7.548, 8.864, 11.794], [3.949, 4.829, 5.672], [0.362, 1.265, 5.322], [1.901, 1.433, 5.81], [4.692, 8.739, 5.188], [6.129, 6.639, 11.845], [2.369, 4.428, 5.802], [0.113, 3.747, 11.958], [0.579, 6.617, 7.245], [1.088, 9.342, 12.044], [5.431, 5.347, 11.208], [9.398, 4.539, 7.023], [5.057, 4.369, 7.872], [8.849, 8.543, 5.867], [2.846, 0.21, 5.295], [1.206, 1.429, 11.819], [0.757, 1.27, 8.559], [10.086, 7.746, 5.146], [2.122, 8.178, 5.666], [9.437, 0.252, 11.512], [8.722, 6.436, 12.032], [7.41, 8.107, 5.234], [7.438, 3.297, 8.248], [5.332, 2.423, 9.54], [5.612, 6.641, 6.481], [4.79, 7.849, 9.186], [2.198, 7.126, 9.278], [5.364, 5.053, 6.441], [1.14, 6.773, 11.604], [3.895, 3.008, 12.114], [6.166, 9.104, 7.306], [8.04, 3.655, 6.771], [2.66, 3.452, 11.162], [0.212, 5.361, 9.376], [8.764, 8.269, 9.03], [9.86, 1.13, 7.755], [0.522, 0.073, 11.236], [4.435, 1.519, 11.721], [0.73, 2.622, 9.5], [2.357, 2.89, 5.248], [8.27, 9.765, 9.429], [7.556, 7.276, 11.376], [6.804, 4.389, 5.96], [1.158, 2.86, 11.052], [1.598, 4.3, 7.257], [3.341, 8.195, 11.386], [5.981, 8.136, 5.998], [6.907, 0.85, 11.08], [1.528, 5.65, 5.047], [5.435, 1.121, 10.479], [9.491, 1.085, 6.167], [6.066, 3.713, 8.951], [8.904, 10.156, 5.716], [3.611, 9.394, 7.494], [0.962, 7.053, 5.728], [3.331, 3.132, 13.65], [10.21, 7.964, 9.698], [7.716, 7.251, 9.732], [0.893, 0.058, 9.633], [6.447, 4.748, 10.108], [8.027, 10.185, 10.985], [3.591, 7.264, 10.089], [8.875, 8.168, 7.441], [4.966, 9.235, 8.384], [0.256, 5.11, 7.761], [4.038, 5.778, 10.532], [0.774, 6.784, 10.006], [3.306, 9.262, 5.894], [1.994, 8.028, 12.309], [5.052, 10.393, 9.503], [8.444, 2.309, 5.947], [2.531, 6.53, 23.891], [2.486, 0.108, 20.323], [2.527, 1.28, 23.894], [0.517, 8.159, 18.744], [6.028, 8.97, 23.95], [0.749, 5.129, 18.325], [4.276, 1.32, 21.94], [0.852, 0.176, 18.309], [9.529, 5.158, 22.42], [4.279, 2.573, 23.524], [0.78, 7.822, 23.521], [8.091, 5.16, 16.128], [7.778, 7.822, 23.521], [8.813, 2.408, 13.588], [0.878, 6.542, 19.864], [9.544, 0.253, 20.208], [7.778, 1.322, 21.939], [0.779, 2.572, 23.522], [0.834, 1.474, 19.816], [2.529, 8.97, 23.953], [7.798, 0.082, 18.19], [0.78, 4.044, 22.133], [0.775, 1.321, 21.938], [2.529, 3.721, 23.951], [9.527, 6.526, 23.892], [7.776, 6.572, 21.937], [4.356, 2.94, 18.258], [2.365, 9.258, 18.735], [6.027, 6.529, 23.892], [9.529, 3.718, 23.945], [2.507, 7.813, 20.164], [2.531, 10.408, 22.425], [9.586, 9.605, 18.277], [6.028, 1.28, 23.894], [6.028, 5.159, 22.421], [6.033, 5.349, 20.246], [9.558, 5.746, 20.346], [7.743, 6.528, 19.807], [4.3, 1.593, 19.846], [7.778, 9.295, 22.134], [6.029, 10.409, 22.424], [9.529, 8.966, 23.945], [6.029, 3.72, 23.948], [7.652, 1.508, 19.665], [4.276, 6.57, 21.935], [6.886, 6.432, 14.926], [6.204, 7.438, 17.247], [2.517, 2.689, 19.978], [6.132, 7.845, 20.085], [4.278, 4.043, 22.134], [4.278, 7.821, 23.522], [9.615, 2.803, 19.542], [3.184, 1.303, 15.511], [7.779, 2.573, 23.522], [6.307, 9.127, 18.478], [6.05, 4.063, 18.566], [4.279, 9.293, 22.135], [2.525, 5.315, 20.238], [2.747, 4.138, 18.462], [4.336, 6.889, 19.839], [9.53, 10.408, 22.422], [0.782, 9.295, 22.135], [2.529, 5.158, 22.421], [7.778, 4.045, 22.133], [5.949, 0.144, 20.033], [9.272, 6.638, 16.587], [5.979, 2.682, 20.215], [5.498, 10.087, 16.58], [9.245, 4.974, 14.245], [9.529, 1.276, 23.894], [0.778, 6.569, 21.937], [6.054, 4.718, 16.507], [4.281, 8.571, 18.645], [2.371, 7.893, 13.815], [4.223, 5.543, 18.324], [7.837, 5.239, 18.253], [2.466, 2.822, 15.086], [3.895, 0.023, 16.548], [1.047, 2.698, 17.93], [5.076, 4.102, 12.182], [9.976, 7.532, 14.119], [9.958, 3.479, 13.584], [8.256, 8.189, 18.845], [1.4, 7.171, 16.106], [2.873, 9.198, 16.491], [0.792, 2.828, 14.631], [2.717, 3.954, 16.266], [2.678, 7.563, 15.244], [7.325, 2.648, 18.114], [9.334, 6.36, 13.36], [3.609, 0.519, 18.162], [5.593, 6.422, 16.033], [9.921, 9.274, 16.334], [10.338, 7.692, 15.745], [4.077, 6.83, 15.492], [10.2, 3.704, 18.126], [9.43, 3.66, 16.642]]}, "structure_after_r2SCAN": {"cell_angstrom": [10.5, 10.5, 29.0], "elements": "O O O O Si O O Si O O O Si O O Si O O Si O O O O O O O O O O Si O Si O Si O O Si O Si O O O O Si O Si O O Si O O Si Si Si O O Si O O O O O Si Si O Si Si O Si Si Si O O O O O O O O O O Hf Hf Hf Hf Hf O Hf O O Hf Hf O O O O O O O O Hf O O O Hf Hf O Hf O O Hf Hf O Hf O O Hf O O O O O O Hf O O Hf Hf Hf O O Hf Hf Hf O Hf O O O O O O O O O O O O O V V O O O V O O O O O Be O Be O V O V O V O", "tags": "0100001010110000100011001011011001110111011010101010100011111110001101102121212122212111221212222211221212211112222121111221121121112222111112211111111111111111111111111", "positions_angstrom": [[1.927, 1.31, 7.443], [7.646, 8.762, 11.812], [3.949, 4.829, 5.672], [0.362, 1.265, 5.322], [1.901, 1.433, 5.81], [4.692, 8.739, 5.188], [6.122, 6.614, 11.849], [2.369, 4.428, 5.802], [0.084, 3.581, 12.007], [0.579, 6.617, 7.245], [1.085, 9.26, 12.058], [5.41, 5.316, 11.233], [9.398, 4.539, 7.023], [5.057, 4.369, 7.872], [8.849, 8.543, 5.867], [2.846, 0.21, 5.295], [1.266, 1.321, 11.81], [0.757, 1.27, 8.559], [10.086, 7.746, 5.146], [2.122, 8.178, 5.666], [9.468, 0.193, 11.484], [8.674, 6.241, 12.031], [7.41, 8.107, 5.234], [7.438, 3.297, 8.248], [5.374, 2.395, 9.551], [5.612, 6.641, 6.481], [4.787, 7.85, 9.196], [2.204, 7.109, 9.275], [5.364, 5.053, 6.441], [1.125, 6.701, 11.581], [3.911, 2.952, 12.179], [6.166, 9.104, 7.306], [8.04, 3.655, 6.771], [2.651, 3.42, 11.27], [0.207, 5.338, 9.372], [8.762, 8.227, 9.029], [9.86, 1.13, 7.755], [0.549, -0.013, 11.212], [4.465, 1.492, 11.724], [0.767, 2.593, 9.531], [2.357, 2.89, 5.248], [8.242, 9.708, 9.438], [7.581, 7.178, 11.376], [6.804, 4.389, 5.96], [1.181, 2.772, 11.09], [1.598, 4.3, 7.257], [3.328, 8.136, 11.41], [5.981, 8.136, 5.998], [6.91, 0.756, 11.12], [1.528, 5.65, 5.047], [5.463, 1.092, 10.487], [9.491, 1.085, 6.167], [6.064, 3.703, 8.95], [8.904, 10.156, 5.716], [3.611, 9.394, 7.494], [0.962, 7.053, 5.728], [3.396, 2.909, 13.742], [10.211, 7.938, 9.703], [7.739, 7.178, 9.731], [0.902, 0.024, 9.606], [6.427, 4.704, 10.145], [8.048, 10.11, 11.002], [3.596, 7.24, 10.089], [8.875, 8.168, 7.441], [4.966, 9.235, 8.384], [0.256, 5.11, 7.761], [4.034, 5.749, 10.528], [0.777, 6.754, 9.987], [3.306, 9.262, 5.894], [1.974, 7.928, 12.311], [5.044, 10.384, 9.507], [8.444, 2.309, 5.947], [2.436, 6.0, 23.935], [2.4, -0.411, 20.375], [2.431, 0.75, 23.938], [0.414, 7.64, 18.798], [5.933, 8.44, 23.994], [0.649, 4.595, 18.369], [4.18, 0.79, 21.984], [0.754, -0.333, 18.375], [9.434, 4.629, 22.463], [4.184, 2.043, 23.568], [0.685, 7.292, 23.565], [8.013, 4.716, 16.151], [7.682, 7.293, 23.565], [8.86, 2.037, 13.558], [0.78, 6.015, 19.906], [9.444, -0.27, 20.261], [7.683, 0.793, 21.983], [0.684, 2.042, 23.566], [0.752, 0.963, 19.862], [2.434, 8.44, 23.997], [7.702, -0.438, 18.245], [0.685, 3.514, 22.177], [0.68, 0.791, 21.982], [2.434, 3.191, 23.995], [9.432, 5.997, 23.936], [7.681, 6.042, 21.981], [4.277, 2.446, 18.316], [2.273, 8.754, 18.779], [5.932, 5.999, 23.935], [9.434, 3.188, 23.989], [2.404, 7.287, 20.196], [2.436, 9.879, 22.468], [9.491, 9.09, 18.329], [5.933, 0.75, 23.938], [5.933, 4.629, 22.464], [5.947, 4.822, 20.279], [9.459, 5.233, 20.391], [7.648, 6.012, 19.844], [4.212, 1.087, 19.9], [7.683, 8.765, 22.178], [5.934, 9.879, 22.468], [9.434, 8.437, 23.989], [5.934, 3.191, 23.992], [7.566, 0.981, 19.712], [4.181, 6.04, 21.978], [6.777, 5.966, 14.974], [6.042, 6.914, 17.297], [2.419, 2.175, 20.016], [6.039, 7.322, 20.126], [4.183, 3.513, 22.178], [4.183, 7.291, 23.565], [9.555, 2.285, 19.566], [3.147, 0.908, 15.528], [7.684, 2.043, 23.566], [6.206, 8.615, 18.524], [5.984, 3.54, 18.596], [4.184, 8.763, 22.179], [2.435, 4.797, 20.283], [2.672, 3.627, 18.502], [4.234, 6.378, 19.882], [9.435, 9.878, 22.466], [0.687, 8.765, 22.179], [2.434, 4.628, 22.465], [7.683, 3.515, 22.176], [5.845, -0.374, 20.078], [9.21, 6.179, 16.594], [5.901, 2.165, 20.259], [5.381, 9.616, 16.67], [9.145, 4.617, 14.243], [9.434, 0.746, 23.938], [0.682, 6.04, 21.981], [5.97, 4.216, 16.527], [4.184, 8.081, 18.727], [2.325, 7.691, 13.82], [4.112, 5.061, 18.348], [7.744, 4.759, 18.264], [2.472, 2.449, 15.105], [3.789, -0.411, 16.594], [0.966, 2.159, 17.915], [5.043, 4.097, 12.245], [9.914, 7.158, 14.142], [9.948, 3.163, 13.598], [8.149, 7.661, 18.862], [1.352, 6.704, 16.053], [2.756, 8.774, 16.569], [0.81, 2.52, 14.623], [2.664, 3.532, 16.343], [2.604, 7.1, 15.164], [7.284, 2.146, 18.174], [9.231, 6.016, 13.367], [3.485, 0.062, 18.212], [5.462, 5.91, 16.056], [9.871, 8.816, 16.391], [10.276, 7.252, 15.766], [3.969, 6.328, 15.425], [10.13, 3.16, 18.119], [9.344, 3.189, 16.637]]}, "run_times": ["melt and quench of 2 cells with the learned potential PET-MAD, 64 runs (169 atoms): 3,076 to 5,686 s each on 4 vCPUs (AMD EPYC, Intel Xeon).", "r²SCAN relaxation, 127 runs (169 atoms): 107 to 1,197 s each on 16 vCPUs (AMD EPYC, Intel Xeon).", "HSE06 single point, 4 runs (169 atoms): 589 to 665 s each on 16 vCPUs (AMD EPYC)."]}